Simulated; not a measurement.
{"formula": "GdY2PtAu2In3", "space_group": "Amm2", "property": "Mössbauer parameters", "of": {"nucleus": "155Gd"}, "method": {"name": "r²SCAN", "program": "dft", "known_error": "In our tests its isomer shifts missed 17 measured ones by 0.02 mm/s on average, of a range of 0.7."}, "notes": ["The parameters are for atoms at rest. Velocities are for the γ ray of 86.5 keV. The coupling is eQVzz, for the ground level's tabulated quadrupole moment Q of +1270 mb (Stone, IAEA, INDC(NDS)-0833, 2021).", "The isomer shift is against a source in SmPd₃, from the density at the nucleus by a straight line that is fitted to the measured shifts of 17 sites. Thirteen of those sites are in closely related silicides, and none is in an oxide. In our tests on three metals, Vzz was 0.4 to 1.6 times the measured one.", "Spin–orbit coupling is left out, which can move the gradients at and beside Gd, Pt, Au and In. In our tests it moved some heavy elements' by next to nothing, and Bi's in Bi₂Se₃ by over half.", "The gradients are those of the magnetic state, whose order, uneven filling of the orbitals or slight distortion can give a site a gradient or an asymmetry that the structure's symmetry forbids.", "The remaining notes are on the crystal's structure and ground state.", "r²SCAN can choose the wrong magnetic order in a metal."], "caution": "Some of these results are doubtful; see the notes after them.", "values": {"sites": {"Gd": {"isomer_shift_mm_per_s": 0.4, "quadrupole_coupling_mm_per_s": -1.66, "Vzz_1e21_V_per_m2": -3.78, "asymmetry": 0.73, "Vzz_axis": "along b"}}}, "structure": {"cell": {"a": 3.935, "b": 13.373, "c": 7.713}, "sites": [["Gd", "2a", 0, 0, 0], ["Y", "4d", 0, 0.201, 0.3958], ["Pt", "2a", 0, 0, 0.5957], ["Au", "4e", 0.5, 0.1677, 0.0972], ["In", "2b", 0.5, 0, 0.3415], ["In", "4e", 0.5, 0.1277, 0.7243]], "relaxed_in": "r²SCAN", "starting_structure": "a calculated one from the Open Quantum Materials Database"}, "ground_state": {"method": "r²SCAN", "program": "dft", "energy_above_hull_meV_per_atom": 0, "magnetic_order": "antiferromagnetic"}, "notes_on_the_results": {"notes": ["At Gd, a coarser mesh of k-points changes the quadrupole coupling by 0.14 mm/s.", "No hyperfine field is given, since in our tests at Eu and Gd its contact part was 3 to 8 times the whole measured field."]}, "run_times": {"this_property": ["r²SCAN single point with electric field gradients, 3 runs (18 atoms, spin-polarised): from 3.2 min to 5.0 min (both of those: 576 k-points) on 16 vCPUs, summing to 12 min."]}}